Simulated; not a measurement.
{"formula": "Na2CeAu2Se4", "space_group": "C2/m", "property": "magnetic ground state among collinear orders", "method": {"name": "r²SCAN", "program": "dft", "known_error": "On compounds of Ce, Yb and the actinides in our tests, it told rightly whether a magnet has a net moment or is an antiferromagnet in 29 of 41, and gave moments to 30 of 43 that have no magnetic order. Its competing phases and elements may have used any of our builds. Put on one zero, their energies agreed within 0.13 meV per atom in nine of ten, but about one magnetic run in fifty ended in another state."}, "notes": ["The moments are spins alone, and a site's is that within a sphere whose radius is about 0.4 of its atom's shortest bond.", "The values with spin–orbit coupling rest on a further run, with no atom moved and the spins started along c. All the others leave it out. A small change in Ce's spin doesn't show that the coupling matters little.", "r²SCAN leaves the 4f electron of trivalent Ce at the Fermi level, which can make an insulator a metal. A partly filled 4f shell has several states in r²SCAN, and a calculation can end in one that is up to 0.1 eV per atom above the lowest.", "r²SCAN can give a metal moments that are too large, or that the real one lacks, and can choose the wrong order.", "The moment on Ce is the spin alone, without the orbital moment, which opposes the spin and is usually larger."], "caution": "Some of these results are doubtful; see the notes after them.", "values": {"magnetic_order": "antiferromagnetic", "kind_of_order_is_decided_in_this_method": true, "net_moment_μB_per_formula_unit": 0.0, "site_moments_μB": {"Ce": [0.61, -0.61]}, "with_spin_orbit": {"sizes_of_spin_moments_μB": {"Ce": 0.61}}, "without_it_on_the_same_k_points": {"sizes_of_spin_moments_μB": {"Ce": 0.62}}, "list_of_orders": [{"order": "the ground state's order (spins opposed in all of the Ce–Ce pairs at 4.09 Å, all at 7.71 Å and half at 7.81 Å)", "energy_meV_per_magnetic_atom": -31}, {"order": "spins opposed in all of the Ce–Ce pairs at 4.09 Å, none at 7.71 Å and half at 7.81 Å", "energy_meV_per_magnetic_atom": -31}, {"order": "spins opposed in none of the Ce–Ce pairs at 4.09 Å, all at 7.71 Å and none at 7.81 Å", "energy_meV_per_magnetic_atom": -0.2}, {"order": "parallel spins", "energy_meV_per_magnetic_atom": 0}]}, "structure": {"cell": {"a": 15.083, "b": 4.086, "c": 7.707, "beta": 112.88}, "sites": [["Na", "4i", 0.1181, 0, 0.5611], ["Ce", "2a", 0, 0, 0], ["Au", "4i", 0.2918, 0, 0.9354], ["Se", "4i", 0.2079, 0, 0.2579], ["Se", "4i", 0.4767, 0, 0.2458]], "relaxed_in": "r²SCAN", "starting_structure": "a calculated one from the Alexandria database"}, "ground_state": {"method": "r²SCAN", "program": "dft", "energy_above_hull_meV_per_atom": 81}, "notes_on_the_results": {"notes": ["By their coarse meshes of k-points, the list's energies can be several meV off.", "Spins are opposed in all of the Ce–Ce pairs at 4.09 Å. The spins form alternating (1 1 −1) layers, 3.6 Å apart.", "This is the lowest state found from 13 collinear starts. The list's distances and energies, per Ce, are from rougher runs with fewer k-points, on one structure close to the final one. With the two compared states relaxed and with the full k-points, this state lies 26 meV per Ce below parallel spins. The list leaves out further states, from +0.2 up."]}}